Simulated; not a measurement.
{"formula": "GaAl2Ge", "space_group": "R3m", "property": "relaxed structure and formation energy", "method": {"name": "r²SCAN", "program": "dft", "known_error": "On alloys and other crystals with few anions or none in our tests, it missed measured formation enthalpies by 0.05 eV per atom and volumes by 1.5% on average. Its competing phases and elements may have used any of our builds. Put on one zero, their energies agreed within 0.13 meV per atom in nine of ten, but about one magnetic run in fifty ended in another state."}, "notes": ["A learned potential took the relaxation's first steps, and DFT finished it. No distortion of lower symmetry was looked for, except any that an order of spins or orbitals brings, so the crystal may be unstable against one.", "The hull is built from a list of measured and predicted phases of these elements, in the same method. Most of those were relaxed by a learned potential and then loosely by DFT, which in a few left the potential's cell as it was.", "The states at the Fermi level are averaged over about 0.1 eV.", "A label such as Al1 counts that element's sites, in the structure's order.", "The formation energy is relative to α-Ga, fcc Al and diamond Ge.", "Our list of phases has no other structure of this formula, so none was compared."], "values": {"formation_energy_eV_per_atom": 0.112, "energy_above_hull_meV_per_atom": 112, "cohesive_energy_eV_per_atom": 3.36, "band_gap_eV": 0.0, "states_at_fermi_level_per_eV_per_atom": 0.23, "unenhanced_sommerfeld_coefficient_mJ_per_K2_per_mol_of_atoms": 0.53, "density_g_per_cm3": 4.32, "volume_Å3_per_atom": 18.85, "magnetic_order": "none", "dimensions_of_bonding": 3, "is_polar": true, "nearest_neighbours_Å": {"Ga–Ge": 2.64, "Al–Ge": 2.65, "Ga–Al": 2.67}, "neighbours": {"Ga": "1 Ge at 2.64 Å and 6 Al at 2.67 Å", "Al1": "3 Ga at 2.67 Å, 3 Ge at 2.74 Å and 1 Al at 2.77 Å", "Al2": "3 Ge at 2.65 Å, 3 Ga at 2.67 Å and 1 Al at 2.77 Å", "Ge": "1 Ga at 2.64 Å and 6 Al (3 at 2.65 and 3 at 2.74 Å)"}, "lowest_mixture_of_other_formulas": [{"formula": "Al", "share_of_atoms": 0.5}, {"formula": "Ga", "share_of_atoms": 0.25}, {"formula": "Ge", "share_of_atoms": 0.25}], "energy_above_that_mixture_meV_per_atom": 112}, "structure": {"cell": {"a": 4.001, "c": 16.311}, "sites": [["Ga", "3a", 0, 0, 0], ["Al", "3a", 0, 0, 0.4149], ["Al", "3a", 0, 0, 0.5846], ["Ge", "3a", 0, 0, 0.8383]], "relaxed_in": "r²SCAN", "before_relaxation": {"source": "a calculated one from the Alexandria database", "space_group": "R3m", "cell": {"a": 4.049, "c": 16.417}, "sites": [["Ga", "3a", 0, 0, 0], ["Al", "3a", 0, 0, 0.4138], ["Al", "3a", 0, 0, 0.5837], ["Ge", "3a", 0, 0, 0.836]]}}, "notes_on_the_results": {"notes": ["No moments survive from a start with parallel spins."]}, "run_times": {"relaxation_and_ground_state": ["The learned potential PET-MAD, first guess at the structure, which DFT may not use (4 atoms): 10 s on 4 vCPUs (AMD EPYC).", "r²SCAN single point, 3 runs (4 atoms): from 4 s (500 k-points, light settings) to 6 s (500 k-points, spin-polarised, light settings) on 4 vCPUs (AMD EPYC), summing to 16 s.", "r²SCAN relaxation (4 atoms, 675 k-points, 5 steps): 9 s on 4 vCPUs (AMD EPYC).", "r²SCAN relaxation (4 atoms, 3,136 k-points, 7 steps): 12 s on 16 vCPUs (AMD EPYC).", "r²SCAN single point with band energies (4 atoms, 675 k-points, bands at 264 k-points): 11 s on 4 vCPUs (AMD EPYC).", "Together these used 6.3 vCPU-minutes."]}}